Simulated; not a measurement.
{"formula": "Sc3Mg3PtAu2", "space_group": "P-62m", "property": "relaxed structure and formation energy", "method": {"name": "r²SCAN", "program": "our DFT code", "known_error": "On alloys and other crystals with few anions or none in our tests, it missed measured formation enthalpies by 0.05 eV per atom and volumes by 1.5% on average. Its competing phases and elements may have used any of our builds. Put on one zero, their energies agreed within 0.13 meV per atom in nine of ten, but about one magnetic run in fifty ended in another state."}, "notes": ["A learned potential took the relaxation's first steps, and DFT finished it. No distortion of lower symmetry was looked for, except any that an order of spins or orbitals brings, so the crystal may be unstable against one.", "The values with spin–orbit coupling rest on a further run, with no atom moved. All the others leave it out. In our tests on six compounds, our DFT code and VASP differed by 0.01 eV per atom on average in the coupling's effect on the formation energy.", "The hull is built from a list of measured and predicted phases of these elements, in the same method. Most of those were relaxed by a learned potential and then loosely by DFT, which in a few left the potential's cell as it was.", "In our tests the cohesive energies of 22 transition metals missed by 0.4 eV per atom on average, and a compound carries its elements' errors in proportion.", "The states at the Fermi level are averaged over about 0.1 eV.", "The formation energy is relative to hcp Sc (ferromagnetic in r²SCAN, unlike the real metal; the moments lower that metal by about 40 meV per Sc atom), hcp Mg, fcc Pt and fcc Au.", "Our list of phases has no other structure of this formula, so none was compared."], "structure": {"cell": {"a": 7.075, "c": 4.101}, "sites": [["Sc", "3f", 0.4027, 0, 0], ["Mg", "3g", 0.753, 0, 0.5], ["Pt", "1a", 0, 0, 0], ["Au", "2d", "1/3", "2/3", 0.5]], "relaxed_in": "r²SCAN", "before_relaxation": {"source": "a calculated one from the Open Quantum Materials Database", "space_group": "P-62m", "cell": {"a": 7.296, "c": 3.871}, "sites": [["Sc", "3f", 0.3989, 0, 0], ["Mg", "3g", 0.7477, 0, 0.5], ["Pt", "1a", 0, 0, 0], ["Au", "2d", "1/3", "2/3", 0.5]]}}, "values": {"formation_energy_eV_per_atom": -0.74, "energy_above_hull_meV_per_atom": 22, "cohesive_energy_eV_per_atom": 4.04, "band_gap_eV": 0.0, "states_at_fermi_level_per_eV_per_atom": 0.77, "unenhanced_sommerfeld_coefficient_mJ_per_K2_per_mol_of_atoms": 1.82, "density_g_per_cm3": 7.44, "volume_Å3_per_atom": 19.75, "magnetic_order": "none", "formation_energy_with_spin_orbit_eV_per_atom": -0.759, "band_gap_with_spin_orbit_eV": 0.0, "states_at_fermi_level_with_spin_orbit_per_eV_per_atom": 0.78, "dimensions_of_bonding": 3, "is_polar": false, "nearest_neighbours_Å": {"Mg–Pt": 2.69, "Mg–Au": 2.72, "Sc–Pt": 2.85}, "neighbours": {"Sc": "1 Pt at 2.85 Å, 4 Au at 2.97 Å and 6 Mg at 3.22 Å", "Mg": "2 Pt at 2.69 Å, 2 Au at 2.72 Å, 2 Mg at 3.03 Å and 6 Sc at 3.22 Å", "Pt": "6 Mg at 2.69 Å and 3 Sc at 2.85 Å", "Au": "3 Mg at 2.72 Å and 6 Sc at 2.97 Å"}, "shortest_distances_of_other_pairs_Å": {"Sc–Sc": 3.73}, "lowest_mixture_of_other_formulas": [{"formula": "ScMgAu", "space_group": "Pnma", "share_of_atoms": 0.667, "formation_energy_eV_per_atom": -0.667, "structure_is_from": "OQMD"}, {"formula": "ScMgPt", "space_group": "Pnma", "share_of_atoms": 0.333, "formation_energy_eV_per_atom": -0.952, "structure_is_from": "our own calculations"}], "energy_above_that_mixture_meV_per_atom": 22}, "notes_on_the_results": {"notes": ["No lower state came from starting with parallel or opposed spins."]}, "run_times": {"relaxation_and_ground_state": ["The learned potential PET-MAD, first guess at the structure, which DFT may not use (9 atoms): 8 s on 4 vCPUs (AMD EPYC).", "Our DFT code, r²SCAN single point, 16 runs: from 10 s (9 atoms, 225 k-points, light settings) to 36 s (18 atoms, 5×5×5 k-mesh, spin-polarised, light settings) on 4 vCPUs (AMD EPYC), summing to 5.8 min.", "Our DFT code, r²SCAN single point, 4 runs (18 atoms, spin-polarised, light settings): from 26 s (162 k-points) to 34 s (180 k-points) on 16 vCPUs (AMD EPYC), summing to 1.9 min.", "Our DFT code, r²SCAN relaxation, 2 runs (9 atoms): 21 s (243 k-points, 4 steps) and 35 s (250 k-points, 8 steps) on 4 vCPUs (AMD EPYC).", "Our DFT code, r²SCAN single point with band energies (9 atoms, 360 k-points, bands at 134 k-points): 12 s on 16 vCPUs (AMD EPYC).", "Our DFT code, r²SCAN single point with density of states (9 atoms, 112 k-points, 896-point k-mesh for the density of states): 18 s on 4 vCPUs (AMD EPYC).", "Our DFT code, r²SCAN+SOC single point with density of states (9 atoms, 112 k-points, 896-point k-mesh for the density of states): 22 s on 16 vCPUs (AMD EPYC).", "Together these used 69 vCPU-minutes."]}}